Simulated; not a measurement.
{"formula": "BaCa2AgF8", "space_group": "P-1", "property": "effective masses", "method": {"name": "r²SCAN without spin–orbit coupling or phonons, as the bare bands' conductivity masses, averaged over each edge's carriers at 300 K", "program": "The DFT code and BoltzTraP2 26.3.1"}, "notes": ["A carrier's mass is the harmonic mean over directions.", "The distance to the next band is the least at one k-point, among the states within 0.1 eV of the edge.", "A density-of-states mass is that of one band with both spins which would hold as many carriers.", "The moments are held in their order, which a real crystal may have lost at 300 K. Another order, even of nearly the same energy, can halve or double a heavy mass.", "Values are capped at 50 mₑ. A heavier mass is only rough, and the interpolation's noise can make it far too light.", "Coordinates of k are in the reciprocal axes of the conventional cell.", "The remaining notes are on the crystal's structure and ground state.", "r²SCAN can choose the wrong magnetic order, or give one to a crystal that really has none."], "caution": "Some of these results are doubtful; see the notes after them.", "values": {"electron_mass_mₑ": 20, "electron_masses_by_direction_mₑ": {"at 2° from [1−10]": 7.8, "normal to the ab plane": "over 50", "at 18° from [110]": "over 50"}, "electron_density_of_states_mass_mₑ": 13, "effective_density_of_conduction_states_at_300_K_per_cm3": 1.2e+21, "conduction_bottom_at": "near k = (0.2, 0.26, 0.01)", "distance_to_the_next_conduction_band_of_its_spin_eV": 4.23, "distance_to_the_conduction_bottom_of_the_other_spin_eV": 4.12, "hole_mass_mₑ": 16, "hole_masses_by_direction_mₑ": {"along [1−10]": 7.0, "at 25° from [111]": 39, "at 17° from [10−1]": 45}, "hole_density_of_states_mass_mₑ": 7.1, "effective_density_of_valence_states_at_300_K_per_cm3": 4.8e+20, "valence_top_at": "zone-boundary point k = (0.5, 0, 0.5)", "distance_to_the_next_valence_band_of_its_spin_eV": 0.41, "distance_to_the_valence_top_of_the_other_spin_eV": 0.16}, "structure": {"cell": {"a": 4.028, "b": 5.762, "c": 7.907, "alpha": 86.18, "beta": 89.67, "gamma": 86.34}, "sites": [["Ag", "1a", 0, 0, 0], ["Ba", "1b", 0, 0, 0.5], ["Ca", "2i", 0.496, 0.4886, 0.7598], ["F", "2i", 0.0223, 0.3209, 0.2523], ["F", "2i", 0.0454, 0.2173, 0.7811], ["F", "2i", 0.4326, 0.7518, 0.9845], ["F", "2i", 0.5096, 0.7209, 0.4843]], "relaxed_in": "r²SCAN", "starting_structure": "a calculated one from the Alexandria database"}, "ground_state": {"method": "r²SCAN", "program": "dft", "energy_above_hull_meV_per_atom": 68, "magnetic_order": "ferromagnetic", "kind_of_order_is_decided_in_this_method": false}, "notes_on_the_results": {"notes": ["Electrons, whose edge lies at a point near k = (0.2, 0.26, 0.01): 7.82 mₑ at 2° from [1−10], 61 normal to the ab plane and 150 at 18° from [110], with a harmonic mean of 19.9. Their density-of-states mass, that of one band with both spins which would hold as many carriers as all their valleys do, is 12.9 mₑ. At the edge's own wavevector, the next band of its spin lies 5.10 eV higher. Among the states within 0.1 eV of the edge, that vertical distance falls to about 4.23 eV. The other spin's edge lies about 4.12 eV higher.", "The gap of these bands, 1.27 eV, is well under HSE06's, 3.00, so their edges may be other states than the real ones, or have other shapes.", "The remaining notes are on the crystal's structure and ground state.", "The magnetic order is undecided, since the lowest states are too close to rank with confidence.", "The gap depends on the order: in r²SCAN and on the same k-points, another state, with opposed spins and no net moment, has a gap that is 0.08 eV wider.", "Without a U, the gap in r²SCAN of a compound with moments on an open d shell can be several times too narrow."], "on_the_method": {"known_error": "We have no test on magnets or on bands as narrow as its electrons' and holes', whose masses depend strongly on the functional, and whose real carriers often hop as small polarons."}}, "run_times": {"this_property": ["r²SCAN single point with band energies, 5 runs (12 atoms, 240 k-points, spin-polarised): from 18 s (bands at 1 k-point) to 35 s (bands at 307 k-points) on 16 vCPUs (AMD EPYC), summing to 2.3 min.", "BoltzTraP2, band interpolation and Boltzmann transport (12 atoms, 3 bands, 409 irreducible k-points): 6 s on 4 vCPUs (Intel Xeon).", "Together these used 38 vCPU-minutes."]}}